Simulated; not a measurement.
{"material": "amorphous Ga₀.₅Si₀.₅O₁.₂₇N₀.₃₂ on 4H-SiC", "family": "amorphous insulators on GaN and silicon carbide", "design": {"channel": "4H-SiC", "host": "Si", "guest": "Ga", "share": 0.5, "nitrogen": 0.2}, "what": "band alignment of amorphous Ga₀.₅Si₀.₅O₁.₂₇N₀.₃₂ on 4H-SiC(0001)", "method": "The line-up is the mean of 10 stacks in r²SCAN, and the insulator's edges are the median of 6 vibrating cells in dielectric-dependent PBE0. All were quenched with the learned potential PET-MAD. The channel's edges are HSE06's, with spin–orbit coupling. The code is our DFT code, but for the channel's lattice and spin–orbit shift and the permittivity, which are VASP's. The interfaces are abrupt, with no interlayer. A stack has a gap if r²SCAN gives it over 0.3 eV at its one k-point. The others are averaged in, and the barriers are unsound if they are the majority. The optical permittivity is from r²SCAN in VASP.", "check_against_measurements": {"summary": "Barriers for holes were compared with 18 photoemission values from three groups, mostly of simple oxides on GaN. A change of insulator within one group's values was 0.63 eV off, against 1.03 eV for predicting no change, but among the metal oxides alone it was hardly better than predicting no change. Barriers for electrons failed the same check (1.6 eV off, no better than no change), and oxynitrides, the interface's own dipole and the other properties are unchecked.", "properties": {"barrier for holes": {"bar": "missed, with an error in a change of 0.63 eV, where 0.5 was allowed and predicting no change gives 1.03", "least_change_taken_as_resolved": "0.65 eV"}}, "failed": {"barrier for electrons": "an error in a change of 1.63 eV, against a bar of 0.50 and 1.60 for predicting no change"}}, "known_limit": "Against 12 measured cases on GaN and SiC, ten of this method's conduction edges were within about 0.8 eV, as often high as low. MgO's was about 3 eV too low, and that of an oxide of Al and Ti 1.5 eV too high. So a change in the barrier for electrons between insulators was no better than predicting none.", "caveats": ["By our own rule, a cell is partly crystallised if its cations' strongest Bragg peak is over half a perfect crystal's. Glassy ones have 0.15 to 0.4 of it, and some lie between.", "The hybrid's gaps of these glasses can miss those of real films by about 2 eV either way. Silica's is 9.9 eV against a measured 8.9 (Afanas'ev and Stesmans, 2000), and MgO's barriers on GaN are 2.3 eV for holes and 0.1 for electrons, against a measured 1.2 and 2.8 (Supardan and colleagues, 2019)."], "against_photoemission": "This very pair wasn't compared. In the check's SiO₂ on 4H-SiC, the insulator's conduction edge over the channel's valence edge is 0.13 eV above one group's measured value, and the barrier for holes is 0.88 eV above one group's measured value. Nitrogen moves the valence edge, and this design may miss by another amount.", "percent_of_stacks_with_a_gap": 100.0, "channel_gap_ev": 3.137, "values": {"electron_barrier_ev": 0.319, "hole_barrier_ev": 2.02, "insulator_gap_ev": 5.476, "density_g_cm3": 3.398, "optical_permittivity": 2.878}, "standard_errors_of_sampling": {"electron_barrier_ev": 0.201, "hole_barrier_ev": 0.215, "insulator_gap_ev": 0.087, "density_g_cm3": 0.07, "optical_permittivity": 0.053}, "partly_crystallised_but_counted_with_the_rest": {"stacks": "0 of 10", "cells_of_the_glass": "0 of 6"}, "definitions": "The barrier for holes is the channel's valence edge less the insulator's, and that for electrons is the insulator's conduction edge less the channel's. By our own rule, the glass's valence edge passes over one filled level for every 20 anions, which in oxides usually puts it 0.2 to 0.7 eV under the highest, and with nitrogen can put it further. Its conduction edge passes over up to as many empty levels that are spread over fewer than ten atoms.", "run_times": ["r²SCAN and HSE06 on the channel's crystal in our DFT code (8 atoms): 8 s on 16 vCPUs (Intel Xeon).", "melt, quench and vibrations of the glass with PET-MAD, 6 runs (124 atoms): 2,736 to 2,881 s each on 4 vCPUs (AMD EPYC).", "r²SCAN relaxation of the glass in our DFT code, 6 runs (124 atoms): 181 to 473 s each on 16 vCPUs (AMD EPYC, Intel Xeon).", "levels of the glass in our DFT code, once with HSE06 and twice with dielectric-dependent PBE0, 6 runs (124 atoms): 323 to 810 s each on 16 vCPUs (AMD EPYC, Intel Xeon).", "melt and quench of the insulator on the channel with PET-MAD, 10 runs (293 atoms): 698 to 1,502 s each on 16 vCPUs (AMD EPYC, Intel Xeon).", "r²SCAN relaxation of the stack in our DFT code, 10 runs (389 atoms): 133 to 384 s each on 16 vCPUs (AMD EPYC, Intel Xeon)."]}